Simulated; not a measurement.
{"formula": "TiNb3", "space_group": "Fm-3m", "property": "magnetic moments under pressure", "method": {"name": "r²SCAN, from cells of slightly less and more volume with the shape and atoms relaxed, at 0 K", "program": "dft", "known_error": "In our tests of r²SCAN on three strongly magnetic metals, the net moment's fall with pressure was within 12% of the measured one in two of them, but three times too small in YFe₂, and in 29 crystals whose d ln m/d ln V was 1 or more, another meta-GGA found no magnetic order in half, and typically differed by a factor of two in the rest."}, "notes": ["The remaining notes are on the crystal's structure and ground state.", "r²SCAN can give a metal moments that are too large, or that the real one lacks, and can choose the wrong order."], "values": {"log_moment_slope_with_log_volume": 4.93, "hydrostatic_bulk_modulus_GPa": 148}, "structure": {"cell": {"a": 6.584}, "sites": [["Ti", "4a", 0, 0, 0], ["Nb", "4b", 0.5, 0.5, 0.5], ["Nb", "8c", 0.25, 0.25, 0.25]], "relaxed_in": "r²SCAN", "starting_structure": "a calculated one from the Open Quantum Materials Database"}, "ground_state": {"method": "r²SCAN", "program": "dft", "energy_above_hull_meV_per_atom": 43, "magnetic_order": "ferromagnetic"}, "notes_on_the_results": {"notes": ["With 2% less and more volume (steps of 0.02 in ln V), and the shape and atoms relaxed, in the same magnetic order, the pressure changes by +3.09 and −2.85 GPa, which is a bulk modulus of 148 GPa.", "The integral of the spin density's size, which is 0.42 μB per atom, changes by −9.25% when squeezed and by +10.47% when stretched, so d ln m/d ln V is 4.93. The net moment changes by −0.075 and +0.086 μB per formula unit."]}, "run_times": {"this_property": ["r²SCAN relaxation in a fixed cell, 3 runs (4 atoms, 14×14×14 k-mesh, spin-polarised, 1 step): 8 to 10 s each on 16 vCPUs (Intel Xeon), summing to 26 s."]}}